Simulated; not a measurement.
{"formula": "ZnZrN2", "space_group": "P3m1", "property": "self-trapping of a carrier as a small polaron", "of": {"carrier": "hole"}, "method": {"name": "r²SCAN supercell at one k-point, searched from several distortions in PBEsol, with the carrier's self-interaction avoided by taking its energy from an orbital of the distorted, neutral cell and its forces from a run with a twentieth of it", "program": "VASP 6.6.1, with our DFT code for the permittivities", "known_error": "In 34 cases in oxides and halides, of which only three were free holes, it agreed with measurement on whether a carrier traps itself."}, "notes": ["The remaining notes are on the crystal's structure and ground state.", "The gap in r²SCAN is typically 20 to 30% too narrow, by our tests."], "caution": "Some of these results are doubtful; see the notes after them.", "structure": {"cell": {"a": 3.279, "c": 5.274}, "sites": [["Zn", "1a", 0, 0, 0], ["Zr", "1b", "1/3", "2/3", 0.4479], ["N", "1a", 0, 0, 0.6332], ["N", "1c", "2/3", "1/3", 0.1898]], "relaxed_in": "r²SCAN", "starting_structure": "a calculated one from the Materials Project"}, "values": {"trapping_energy_eV": 0.0}, "ground_state": {"method": "r²SCAN", "program": "our DFT code", "energy_above_hull_meV_per_atom": 0, "magnetic_order": "none"}, "notes_on_the_results": {"notes": ["The supercell has 72 atoms, and its images lie 9.8 Å apart. In that cell, at one mean-value k-point, away from Γ, VASP relaxed two starting distortions with PBEsol, in which none bound the hole, and then the likeliest of them with r²SCAN. In r²SCAN, at that k-point, the undistorted cell's highest filled orbital is 76% on N, 16% on Zn and 7% on Zr, counting only what lies within spheres about the atoms.", "No self-trapped hole was found. From the likeliest starting structure it spread too far to count as localised in both functionals, even when the forces that it exerts on the atoms were artificially increased. So the trapping energy is given as 0. A large polaron, wider than the cell, isn't ruled out.", "A starting distortion around a single atom was calculated for N, and for no other element. The valence-band top is mixed with Zn's 3d levels, which r²SCAN puts too high. That favours a free hole, so a hole that would trap itself may have been missed."]}, "run_times": {"this_property": ["Our DFT code, r²SCAN single point (4 atoms, 240 k-points): 5 s on 4 vCPUs (AMD EPYC).", "Our DFT code, r²SCAN DFPT Γ-point phonons, permittivity and Born charges with their ground state (4 atoms, 240 k-points, further k-points of its own for the field's response): 20 s on 4 vCPUs (AMD EPYC).", "pydefect, finite-size charge corrections, 3 runs: 3 to 4 s each on 4 vCPUs (AMD EPYC), summing to 11 s."]}}